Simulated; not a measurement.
{"formula": "FrAlPo2", "space_group": "C2/c", "property": "spin–orbit splittings at the band edges", "method": {"name": "r²SCAN with spin–orbit coupling", "program": "dft", "known_error": "In our tests on 11 semiconductors with no atom heavier than tellurium, r²SCAN's split-off energies were typically 5% under the measured ones (in Carrier and Wei, arXiv:cond-mat/0403409), while its gaps are usually too narrow, and its spin splittings have had only one test against measurement (Sakano et al., arXiv:1205.3005)."}, "notes": ["The bands, and so the gap, were made self-consistent with spin–orbit coupling, with no atom moved.", "The crystal has an inversion, which with time reversal keeps every level twofold, so no band's spins are split.", "Coordinates of k are in the reciprocal axes of the conventional cell.", "The remaining notes are on the crystal's structure and ground state.", "Nearly all the compounds of Fr and Po from which the hull is built are copies of like elements' compounds, so a missing competing phase is likelier than usual.", "Without spin–orbit coupling, the gap in r²SCAN+rVV10 of a compound of Pb, Bi or Po can be far wider than the real one, as it is in PbTe and Bi₂Te₃.", "With spin–orbit coupling a gap in r²SCAN+rVV10 is usually too narrow, so it needn't be nearer the real one than the gap without."], "structure": {"cell": {"a": 8.218, "b": 13.671, "c": 6.777, "beta": 114.78}, "sites": [["Fr", "4e", 0, 0.132, 0.25], ["Al", "4e", 0, 0.5015, 0.25], ["Po", "8f", 0.1915, 0.3839, 0.1004]], "relaxed_in": "r²SCAN+rVV10", "starting_structure": "a guess, made by putting other elements into another crystal's structure, with its cell estimated from like compounds, by learned potentials and a fit to DFT's volumes"}, "values": {"r²SCAN_gap_without_the_coupling_eV": 1.97, "r²SCAN_gap_with_the_coupling_eV": 1.56, "valence_top_at": "Γ", "conduction_bottom_at": "near k = (0.34, 0.07, 0.34)", "valence_spin_splitting_meV": 0, "valence_spin_splitting_coefficient_α_eV_Å": 0, "conduction_spin_splitting_meV": 0, "conduction_spin_splitting_coefficient_α_eV_Å": 0}, "ground_state": {"method": "r²SCAN+rVV10", "program": "dft", "energy_above_hull_meV_per_atom": 0, "magnetic_order": "none"}, "notes_on_the_results": {"notes": ["Without the coupling, neither edge is a threefold level that lies clear of the other bands, so no split-off energy is given."]}, "run_times": {"this_property": ["r²SCAN single point, 2 runs (8 atoms): 18 s (36 k-points) and 38 s (120 k-points) on 4 vCPUs (Intel Xeon).", "r²SCAN single point with band energies (8 atoms, 36 k-points, bands at 79 k-points): 18 s on 16 vCPUs (Intel Xeon).", "r²SCAN single point with band energies (8 atoms, 36 k-points, bands at 43 k-points): 40 s on 4 vCPUs (Intel Xeon).", "r²SCAN+SOC single point with band energies (8 atoms, 36 k-points, with a search for the band edges over many further k-points): 11 min on 16 vCPUs (Intel Xeon).", "Together these used 3.2 vCPU-hours."]}}